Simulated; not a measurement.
{"formula": "Rb3Sr2US6", "space_group": "C2/m", "property": "band gap", "method": {"name": "HSE06, without phonons or spin–orbit coupling", "program": "dft", "known_error": "We have no test on such magnets, and in our tests on four magnetic dioxides of actinides HSE06 missed the measured gap by 0.3 eV on average."}, "notes": ["The least direct gap is taken within one spin.", "Spin–orbit coupling, which is left out, splits a partly filled f shell, and may change this gap markedly.", "Coordinates of k are in the reciprocal axes of the conventional cell.", "The remaining notes are on the crystal's structure and ground state.", "A partly filled 5f shell has several states in r²SCAN, and a calculation can end in one that is up to 0.1 eV per atom above the lowest, with another gap and another ranking of the magnetic orders.", "The ground state's moments on uranium are the spins alone, without the orbital moments that spin–orbit coupling brings. The real moments on uranium, and their order, may be quite different, or they may vanish.", "r²SCAN puts the filled 5f levels of uranium too high and the empty ones too low, so the real gap may be much wider than r²SCAN's.", "r²SCAN+rVV10 can choose the wrong magnetic order, or give one to a crystal that really has none."], "caution": "The crystal's structure or ground state is in some doubt; see the notes after the results.", "values": {"band_gap_eV": 2.82, "gap_type": "indirect", "valence_top_at": "zone-boundary point k = (0, 1, 0.5)", "conduction_bottom_at": "zone-boundary point k = (0, 0, 0.5)", "least_direct_gap_eV": 2.89, "least_direct_gap_at": "zone-boundary point k = (0.5, 0.5, 0)", "band_gap_with_spin_orbit_eV": null}, "structure": {"cell": {"a": 7.342, "b": 12.692, "c": 7.947, "beta": 107.93}, "sites": [["Rb", "2a", 0, 0, 0], ["Rb", "4g", 0, 0.326, 0], ["Sr", "4h", 0, 0.166, 0.5], ["U", "2d", 0, 0.5, 0.5], ["S", "4i", 0.2692, 0, 0.7002], ["S", "8j", 0.2157, 0.3502, 0.698]], "relaxed_in": "r²SCAN+rVV10", "starting_structure": "a calculated one from the Alexandria database"}, "ground_state": {"method": "r²SCAN+rVV10", "program": "dft", "energy_above_hull_meV_per_atom": 0, "band_gap_eV": 1.45, "band_gap_with_spin_orbit_eV": 1.24, "magnetic_order": "ferromagnetic", "kind_of_order_is_decided_in_this_method": false}, "notes_on_the_results": {"notes": ["Both edges belong to the majority spin.", "HSE06 with spin–orbit coupling isn't set up here for magnets. The change that the coupling makes in r²SCAN+rVV10 would leave a gap of 2.60 eV, but what it does to this partly filled shell there needn't hold in HSE06.", "The remaining notes are on the crystal's structure and ground state.", "The magnetic order is undecided, since the lowest states are too close to rank with confidence. The spins lie 7.3 Å or more apart and hardly couple, so they would be paramagnetic at all but the lowest temperatures."]}, "run_times": {"this_property": ["HSE06 single point with band energies, 2 runs (12 atoms, 3×3×3 k-mesh, bands at 5 k-points, spin-polarised): 3.5 to 4.3 min each on 16 vCPUs (AMD EPYC).", "PBEsol+U single point, 2 runs (12 atoms, 8 k-points, spin-polarised): 10 to 11 s each on 4 vCPUs (AMD EPYC).", "PBEsol+U search for the lowest filling of the orbitals (12 atoms, 8 k-points, spin-polarised, light settings): 61 s on 4 vCPUs (AMD EPYC).", "Together these used 2.2 vCPU-hours."]}}